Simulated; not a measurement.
{"formula": "Fe5SiB2", "space_group": "I4/mcm", "property": "thermal expansion", "method": {"name": "the quasi-harmonic approximation to first order (Grüneisen's relation), by finite displacements in r²SCAN", "program": "The DFT code for the forces and stresses, with our own scripts for the phonons and their sums", "known_error": "In our test of r²SCAN on 24 metals, mostly elements, the mean coefficient near 300 K was typically 10% from the measured one, and nine in ten were within 27%, while along an axis r²SCAN and PBEsol differed by up to 7 × 10⁻⁶/K in seven metals, and by 17 in a layered one."}, "notes": ["The phonons are frozen waves at one special wavevector, in a supercell of 32 atoms, with the crystal pulled and pushed by up to 0.8%.", "The wavevectors were chosen by the learned potential PET-OMat, which gives 8.6 × 10⁻⁶/K for the mean coefficient, on a structure that the potential relaxed and DFT didn't. In our tests such a set typically missed a denser one's mean coefficient by 1%, and one time in ten by 4%, and an axis by three times as much.", "The modes and the stiffness are kept as at 0 K, so above 300 K a real crystal's coefficient usually rises further than these do.", "The full quasi-harmonic approximation, which lets the crystal soften as it swells and here, as a simplification, takes each frequency as a straight line in the strain, is no surer than the first order.", "In our test, a finer set of wavevectors typically moved the Grüneisen parameter of a group of modes by under 0.1, but by up to 0.4, and its mean frequency by up to 6%.", "The listed modes are at the volume of 0 K, and their Grüneisen parameters are for pressure from all sides. A single mode's is less sure than a group's, above all at a low frequency.", "In a metal the axes are much less sure than their mean.", "Left out are defects, melting and other changes of phase, and any anharmonicity beyond the modes' shift with strain.", "The spins are held in their order of 0 K at every temperature, so the change of volume as that order is lost, as in Invar, is left out too, as is their heat capacity.", "Heat's excitation of an ion's low-lying d or f levels isn't calculated, so where such levels are unequally filled the axes can be far off.", "In our test of r²SCAN on magnetic metals, the mean coefficient was 1% too high for Fe, 18% too high for Co, 19% too low for Ni (against values from memory), and 2.4 times the measured one for Cr, which is near its Néel point.", "A mean coefficient is over the directions, and at one temperature unless a range is named. The bulk moduli are Reuss's bound. Those at 0 and 300 K are the static lattice's at those temperatures' volumes, so they have only the softening that comes from swelling. The modes are grouped by frequency, and their Grüneisen parameters are weighted by heat capacity. Those, the thermal pressures and any compliances are at the volume of 0 K with zero-point motion, and the mean coefficient is the thermal pressure over three times the modulus there.", "Wavevectors q are in the reciprocal axes of the conventional cell.", "The remaining notes are on the crystal's structure and ground state.", "r²SCAN can give a metal moments that are too large, or that the real one lacks, and can choose the wrong order."], "values": {"mean_linear_expansion_at_300_K_1e-6_per_K": 7.9, "expansion_by_axis_at_300_K_1e-6_per_K": {"a": 8.9, "b": 8.9, "c": 6.1}, "thermal_pressure_by_axis_at_300_K_MPa_per_K": {"a": 5.1, "b": 5.1, "c": 4.2}, "compliances_at_0_K_per_TPa": {"S11 + S12": 2.69, "S13": -1.17, "S33": 4.31}, "mean_linear_expansion_by_temperature_1e-6_per_K": {"100 K": 3.2, "200 K": 6.5, "300 K": 7.9, "400 K": 8.6, "500 K": 8.9, "700 K": 9.1, "1000 K": 9.2, "1300 K": 9.1}, "mean_linear_expansion_from_300_to_1000_K_1e-6_per_K": 9.0, "fully_quasi_harmonic_expansion_at_300_K_1e-6_per_K": 8.2, "electrons_part_of_expansion_1e-6_per_K": -0.2, "mean_gruneisen_parameter_at_300_K": 1.38, "mean_frequency_by_third_of_the_modes_cm-1": {"lowest": 173, "middle": 276, "highest": 504}, "gruneisen_parameter_by_third_of_the_modes": {"lowest": 1.4, "middle": 1.5, "highest": 1.4}, "part_of_mean_expansion_by_third_of_the_modes_1e-6_per_K": {"lowest": 3.1, "middle": 2.9, "highest": 2.0}, "thermal_pressure_at_300_K_MPa_per_K": 4.7, "zero_point_swelling_percent_of_volume": 0.66, "volume_at_300_K_Å3_per_atom": 9.98, "density_at_300_K_g_per_cm3": 6.84, "static_bulk_modulus_GPa": 204, "bulk_modulus_at_0_K_GPa": 199, "bulk_modulus_at_300_K_GPa": 197, "heat_capacity_at_constant_pressure_at_300_K_J_per_K_mol_atoms": 20.8, "specific_heat_at_300_K_J_per_g_K": 0.506, "electrons_part_of_heat_capacity_J_per_K_mol_atoms": 0.4, "calculated_wavevectors": [{"at": "q = (1/2, 1/2, 0)", "modes_as_cm-1_and_gruneisen_parameter": [[129, 1.6], [139, 0.9], [141, 1.1], [145, 1.3], [149, 2.6], [160, 1.1], [171, 1.55], [175, 2.29], [179, 1.04], [186, 1.22], [194, 1.75], [194, 1.07], [196, 1.28], [203, 1.11], [203, 1.51], [207, 1.22], [208, 1.47], [223, 1.42], [241, 1.45], [249, 1.39], [251, 1.51], [254, 1.24], [254, 1.86], [255, 1.41], [264, 1.13], [272, 1.59], [282, 1.56], [289, 1.29], [292, 1.52], [299, 1.47], [389, 1.56], [393, 1.69], [398, 1.77], [400, 1.47], [418, 1.6], [418, 1.58], [459, 1.48], [461, 1.45], [501, 1.15], [501, 1.29], [507, 1.19], [509, 1.3], [549, 1.48], [555, 1.51], [563, 1.43], [569, 1.46], [627, 0.86], [630, 0.89]]}]}, "structure": {"cell": {"a": 5.549, "c": 10.262}, "sites": [["Fe", "4c", 0, 0, 0], ["Fe", "16l", 0.1682, 0.6682, 0.1381], ["Si", "4a", 0, 0, 0.25], ["B", "8h", 0.3825, 0.8825, 0]], "relaxed_in": "r²SCAN", "starting_structure": "a calculated one from the Materials Project"}, "ground_state": {"method": "r²SCAN", "program": "dft", "energy_above_hull_meV_per_atom": 0, "magnetic_order": "ferromagnetic"}, "notes_on_the_results": {"notes": ["No mode at these wavevectors has a negative Grüneisen parameter.", "In DFT the crystal has no imaginary mode at the wavevectors that were calculated for these numbers, near the volume that zero-point motion gives it. The electrons are smeared by 0.25 eV, which can hide an instability that comes from states near the Fermi level. The crystal is stable throughout the zone in the learned potential PET-OMat, on a structure that the potential relaxed and DFT didn't.", "A separate calculation of its harmonic spectrum, by frozen waves, found no imaginary mode at its own wavevectors."]}, "run_times": {"this_property": ["The learned potential PET-OMat, relaxation, and quasi-harmonic phonons in supercells (16-atom unit cell): 2.3 min on 4 vCPUs (AMD EPYC).", "r²SCAN single point, 16 runs (16 atoms, 245 k-points, spin-polarised): 30 to 44 s each on 4 vCPUs (AMD EPYC), summing to 9.3 min.", "r²SCAN single point, 36 runs (32 atoms, 90 k-points, spin-polarised): 66 s to 2.1 min each on 16 vCPUs (AMD EPYC), summing to 50 min.", "Together these used 14 vCPU-hours."]}}